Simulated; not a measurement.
{"formula": "SrAl4O7", "space_group": "C2/c", "property": "point defect", "of": {"defect": "O vacancy", "site": ["O", "4e", 0, 0.475, 0.25]}, "method": {"name": "r²SCAN supercell at one k-point, searched from several starting structures in PBEsol, corrected for its size, and set against HSE06's band edges", "program": "VASP 6.6.1, with our DFT code for the band edges and the permittivity, and pydefect 0.10.1 for the correction", "known_error": "Seven anion vacancies' levels were 0.6 eV from measured ones on average; formation energies were 0.5 eV off for Schottky and Frenkel pairs, nearly all in halides, and a like calculation of neutral oxygen vacancies was 0.8 eV off."}, "notes": ["The remaining notes are on the crystal's structure and ground state.", "The gap in r²SCAN is typically 20 to 30% too narrow, by our tests."], "caution": "Some of these results are doubtful; see the notes after them.", "structure": {"cell": {"a": 13.059, "b": 9.03, "c": 5.549, "beta": 106.18}, "sites": [["Sr", "4e", 0, 0.1894, 0.25], ["Al", "8f", 0.1215, 0.4402, 0.7654], ["Al", "8f", 0.1685, 0.0867, 0.7942], ["O", "4e", 0, 0.475, 0.25], ["O", "8f", 0.119, 0.0377, 0.045], ["O", "8f", 0.1249, 0.259, 0.6704], ["O", "8f", 0.1903, 0.445, 0.0971]], "relaxed_in": "r²SCAN", "starting_structure": "a measured one from the Crystallography Open Database"}, "values": {"host_band_gap_eV": 5.55, "stable_charges": [2, 0], "further_charges_may_be_stable": true, "transition_levels": [{"charges": "+2/0", "above_valence_band_eV": 3.08, "below_conduction_band_eV": 2.47}], "formation_energy_with_fermi_level_at_valence_band_top_eV": {"+2": -5.2, "+1": -1.6, "0": 0.96}, "formation_energy_with_fermi_level_in_mid_gap_eV": 0.35, "growth_for_these_energies": {"favours_the_defect": "most", "chemical_potentials_from_elements_at_0_K_eV": {"O": -5.53}, "in_equilibrium_with": ["the phases into which the crystal would decompose, in its place", "elemental Al", "solid SrAl₁₂O₁₉ from the Materials Project", "solid Sr₄Al₁₄O₂₅ from the Materials Project"]}, "opposite_growth": {"chemical_potentials_from_elements_at_0_K_eV": {"O": -1.1}, "in_equilibrium_with": ["the phases into which the crystal would decompose, in its place", "O₂ gas at 1000 K and 1 bar"], "adds_to_formation_energy_eV": 4.43}}, "ground_state": {"method": "r²SCAN", "program": "our DFT code", "energy_above_hull_meV_per_atom": 13, "magnetic_order": "none"}, "notes_on_the_results": {"notes": ["Charges from +2 to 0 were calculated, in a supercell of 96 atoms whose images lie 10.6 Å apart. There, at one mean-value k-point, away from Γ, VASP relaxed ten defect structures with PBEsol, and then, with r²SCAN, the best at each charge that the defect held. A relaxation stops, often at its first step in the second functional, once it is predicted to gain under 4 meV more in the first or 8 meV in the second, and that gain is counted. One that runs out of steps may have up to 50 meV left. The size correction (after Kumagai and Oba) uses a static permittivity of 5.8 to 9.1 by axis. Of three sites it is on the one that is lowest at a charge of +2, by 1.43 and 1.96 eV in PBEsol. Its other charges were started only there, and on another site its levels may differ. Of the four sites that O has, only three were calculated.", "Aligned by the mean electrostatic potential, HSE06's valence-band top lies 0.84 eV below r²SCAN's, and its conduction-band bottom 0.23 eV above r²SCAN's, whose gap is 4.48 eV with the supercell's settings. Unless it is said below, a deep level stays put while those edges move, so its depth changes by that edge's shift.", "The level (+2/0) takes more than one electron at once (negative U), and there the charge +1 lies 0.52 eV higher.", "At a charge of +2, one Al atom nearby moves 1.0 Å away from the site, and then has 4 O at 1.69 to 1.90 Å, while one other Al atom moves 1.0 Å away from the site. At a charge of 0, its 2 nearest Al (at first 1.74 Å away) move about 0.15 Å inwards.", "These energies put the crystal 13 meV per atom above its competing phases of other formulas, which is within the functional's error, so it is taken as level with them, which narrows the chemical potentials' range or fixes them.", "No run was made at a negative charge, since the search stops where PBEsol shows no level of the defect's own for more electrons, so such a state isn't ruled out.", "O₂ is taken as no richer than at 1000 K and 1 bar, and all else is at 0 K. With the Fermi level less than 2.60 eV above the valence-band top its energy is below zero, so it would form until it had pushed the Fermi level back.", "Only the nearest neighbours are listed, so longer bonds may be left out. HSE06 often makes so wide a gap too narrow, by a few tenths of an eV or, in the widest, by over 2 eV, so levels may lie further from one edge or both than is given, and one just inside the true gap may be missed. The edges' error also passes into the formation energies of charged states, and of those with a shallow or localised carrier."]}, "run_times": {"this_property": ["Our DFT code, r²SCAN single point (24 atoms, 32 k-points): 7 s on 4 vCPUs (AMD EPYC 9R45).", "Our DFT code, HSE06 single point (24 atoms, 24 k-points): 47 s on 16 vCPUs (AMD EPYC).", "Our DFT code, r²SCAN single point with band energies (24 atoms, 60 k-points, bands at 4 k-points): 12 s on 4 vCPUs (AMD EPYC).", "Our DFT code, r²SCAN DFPT Γ-point phonons, permittivity and Born charges with their ground state (24 atoms, 32 k-points, further k-points of its own for the field's response): 2.1 min on 4 vCPUs (Intel Xeon 6975P-C).", "pydefect, finite-size charge corrections, 8 runs: 2 to 3 s each on 4 vCPUs, summing to 17 s.", "Its runs, timed or not, include those on the perfect crystal, and any on an element, but not those behind its hull of competing phases."]}}